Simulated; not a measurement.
{"formula": "SrCo2Ge2", "space_group": "I4/mmm", "property": "phonon-limited electrical resistivity", "method": {"name": "An attempt at harmonic phonons and their coupling to the electrons by linear response in r²SCAN, without spin–orbit coupling, and then at the Boltzmann equation, whose result our own script scales to the converged plasma energy", "program": "dft", "known_error": "In our tests it gave 0.35 to 1.6 times the measured resistivities of 37 compounds, and typically 0.85 times."}, "notes": ["The remaining notes are on the crystal's structure and ground state.", "r²SCAN can give a metal moments that are too large, or that the real one lacks, and can choose the wrong order."], "caution": "Some of these results are doubtful; see the notes after them.", "values": {"resistivity_300K_microohm_cm": null}, "structure": {"cell": {"a": 4.095, "c": 10.686}, "sites": [["Sr", "2a", 0, 0, 0], ["Co", "4d", 0, 0.5, 0.25], ["Ge", "4e", 0, 0, 0.3599]], "relaxed_in": "r²SCAN", "starting_structure": "a calculated one from the Materials Project"}, "ground_state": {"method": "r²SCAN", "program": "dft", "energy_above_hull_meV_per_atom": 0, "magnetic_order": "antiferromagnetic"}, "notes_on_the_results": {"notes": ["No value is given. The ground state has moments, which a run in PBEsol didn't keep, and this calculation is of the crystal without them.", "The run's numbers follow all the same. They may be far off.", "The DFT code relaxed the crystal again in r²SCAN, where its volume is 2.7% smaller and its cell's proportions change by 5%. Linear response gave its harmonic phonons and their coupling to the electrons, on a mesh that stands for a supercell 11 Å wide. The electrons' smearing of 0.4 eV, with which the phonons were calculated, can hide a weak charge-density wave. For the sums over the Fermi surface, the phonons and their coupling were interpolated onto a much denser mesh.", "By the Boltzmann equation, phonons give a perfect crystal 16.1 μΩ cm at 300 K, as the inverse of its mean conductivity. It is 20.2 in the plane of a and b, and 11.4 along c.", "Carriers, in r²SCAN: a plasma energy of 3.47 eV, 0.32 states per eV per atom at the Fermi level, and a root mean square speed of 0.50 × 10⁶ m/s. The plasma energy is a root mean square over directions. It is 3.09 in the plane of a and b, and 4.14 along c.", "Scattering: λ = 0.16, and λ_tr = 0.18 with each collision counted by how much it turns the current. Half of λ_tr comes from phonons under 15.1 meV. The lifetime, by Drude's formula, is 25.3 fs.", "In μΩ cm, the resistivity is 1207 λ_tr over the square of the plasma energy in eV, times 0.96 for how fully 300 K excites the phonons, and times 0.96 for the rest: the current favours the states that scatter least, and the bands change within kT of the Fermi level. With only the temperature and the phonons' excitation changed, as in Ziman's formula, it rises by 0.362% per K at 300 K, and falls to 2.6 μΩ cm at 77 K, where that formula errs high. Half of the resistivity at 77 K comes from phonons under 11.8 meV.", "The mean free path, weighted by the current, is 13.8 nm. A square wire 8 nm wide along c, the best of three directions at right angles, would have 23.0 μΩ cm, if its walls scatter every electron diffusely. Wires in other directions may differ: in our two tests on cubic metals, they gave up to 7% more in NiAl, and about twice as much in ReO₃.", "By Drude's formula, the resistivity is scaled from the plasma energy on the Fermi surface's mesh to the converged one. The mean free path isn't scaled, and its change with the mesh isn't given. With an eighth of the points on the mesh for the Fermi surface, the resistivity comes out within 1%, and changes by up to 2% along single directions, and the wire's differs by 2%. The full mesh's density of states is within 3% of the converged one. The phonons' own mesh wasn't refined. At q = (0.5, 0, 0.5) in the reciprocal axes of the cell that is given, where a distortion would double the primitive cell, the phonons are merely interpolated, so an instability there could be missed.", "The remaining notes are on the crystal's structure and ground state.", "In its magnetic order, a distortion strains the crystal by up to 0.3%, which is averaged out in the structure that is given."]}, "run_times": {"this_property": ["r²SCAN single point, 2 runs (5 atoms): 6 s (128 k-points) and 11 s (972 k-points) on 4 vCPUs (AMD EPYC).", "r²SCAN relaxation (5 atoms, 512 k-points, 6 steps): 14 s on 4 vCPUs (AMD EPYC).", "r²SCAN DFPT electron–phonon coupling with its ground state, Boltzmann resistivity and Eliashberg equations (5 atoms, 432 k-points, 16-point q-mesh, 8,192-point fine k- and q-mesh): 41 min on 16 vCPUs (AMD EPYC).", "Together these used 11 vCPU-hours."]}}